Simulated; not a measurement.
{"formula": "Bi2O3", "space_group": "P2_1/c", "property": "sound speeds, the Debye temperature, and rough estimates of the thermal conductivity", "method": {"name": "Christoffel's equation for sound, starting from the crystal as relaxed in LAK", "program": "VASP 6.6.1", "run_in": "LAK", "by_quantity": ["Debye temperature, longitudinal speed of sound, transverse speed of sound: LAK, from the elastic constants"], "in_general": "The elastic constants, from strained cells in the ground state's own method, give the speeds and the Debye temperature. Cahill's model gives the conductivity of a glass, and Slack's formula a rough one for the crystal, with no scattering calculated and the anharmonicity guessed from Poisson's ratio. In our test on 51 measured crystals, with r²SCAN's elastic constants, Slack's was typically off by a factor of 2.6, either way. The ground state's own program gives the stresses. Our own scripts fit the elastic constants to them, and apply the published formulas.", "caveats": ["LAK has no long-range dispersion forces, so any speed that rests on contacts between neutral layers, chains or molecules is unsure."]}, "notes": ["LAK has no long-range dispersion forces, so any speed that rests on contacts between neutral layers, chains or molecules is unsure."], "structure": {"cell": {"a": 5.956, "b": 8.463, "c": 7.665, "beta": 113.33}, "sites": [["Bi", "4e", 0.0262, 0.1787, 0.3579], ["Bi", "4e", 0.4593, 0.5382, 0.7238], ["O", "4e", 0.2338, 0.5261, 0.9912], ["O", "4e", 0.2656, 0.5477, 0.3706], ["O", "4e", 0.2757, 0.191, 0.2074]], "relaxed_in": "LAK", "starting_structure": "a measured one from the Crystallography Open Database"}, "values": {"longitudinal_sound_speed_of_a_polycrystal_in_km/s": 3.11, "shear_sound_speed_of_a_polycrystal_in_km/s": 1.78, "Debye_mean_of_the_sound_speeds_in_km/s": 1.94, "highest_sound_speed_in_any_direction_in_km/s": 3.88, "lowest_sound_speed_in_any_direction_in_km/s": 1.34, "acoustic_impedance_of_a_polycrystal_in_MRayl": 27.1, "Debye_temperature_from_the_elastic_constants_in_K": 221, "least_lattice_thermal_conductivity_at_300_K_by_Cahill's_model_in_W/(m_K)": 0.53, "lattice_thermal_conductivity_at_300_K_by_Slack's_formula_in_W/(m_K)": 1.6}, "notes_on_the_results": {"notes": ["Sound, from the elastic constants by VASP's LAK: in a polycrystal 3.11 km/s lengthwise and 1.78 in shear, from a bulk modulus of 47.5 GPa, a shear modulus of 27.6 GPa and a density of 8.72 g/cm³. Its acoustic impedance is 27.1 MRayl.", "The three waves' speeds in km/s are 3.42, 2.10 and 1.86 along a; 2.46, 2.15 and 1.53 along b; 3.38, 1.87 and 1.54 along c. Over all directions they range from 1.34 to 3.88.", "Debye temperature: 221 K, from a mean speed of 1.94 km/s, which is over the single crystal's directions and weights the slowest waves most.", "Cahill's model gives 0.53 W/(m K) at 300 K for the conductivity that its lattice would have as a glass, which is roughly the least that it could have.", "Slack's formula gives 1.6 W/(m K) at 300 K, for 20 atoms in the primitive cell and a Grüneisen parameter of 1.53, which is only guessed from Poisson's ratio, 0.26. No scattering of phonons was calculated."]}, "run_times": {"this_calculation": ["The learned potential PET-OMat, finite-difference Hessian to precondition DFT's relaxation, 9 runs (20 atoms): 10 to 13 s each on 4 vCPUs (Intel Xeon), summing to 1.7 min.", "VASP, LAK relaxation in a fixed cell for the elastic constants, 5 runs (20 atoms, 60 k-points): from 6.8 min (2 steps) to 14 min (4 steps) on 16 vCPUs, summing to 57 min.", "VASP, LAK relaxation in a fixed cell for the elastic constants, 4 runs (20 atoms, 60 k-points): from 7.8 min (4 steps) to 20 min (9 steps) on 32 vCPUs, summing to 53 min.", "Together these used 44 vCPU-hours."]}}